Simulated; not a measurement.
{"formula": "ScF3", "space_group": "P6/mmm", "property": "dielectric response", "method": {"name": "r²SCAN perturbation theory, at 0 K", "program": "dft", "known_error": "In our tests against measurements, in r²SCAN, electronic permittivities under 5, in transition metals' compounds, were typically 10% off (4 crystals), and static ones under 20 were 4% off (85, mostly measured at room temperature)."}, "notes": ["The indices and the reflectance, at normal incidence, hold well below the gap and above the vibrations, and the polarisability is by Clausius and Mossotti's relation. A single permittivity is a mean over directions, and the single index and the reflectance follow from the mean electronic permittivity. The principal indices are listed lowest first, and the birefringence is their spread.", "Tensors have x along a and y in the plane of a and b, and a Born tensor is that of the atom at its site's listed position, with a row for each direction of the field. An element's sites are numbered in the structure's order.", "The listed frequencies are harmonic, at Γ and transverse, with each degenerate set given once. Stability away from Γ wasn't calculated.", "The remaining notes are on the crystal's structure and ground state.", "A real form can lie above another if it is made at high pressure or temperature. DFT can also misrank two forms, as r²SCAN puts rutile above anatase, and hcp Co above bcc.", "The gap of a halide in r²SCAN is typically 25 to 35% too narrow, by our tests."], "structure": {"cell": {"a": 7.832, "c": 4.031}, "sites": [["Sc", "3f", 0.5, 0, 0], ["F", "3g", 0.5, 0, 0.5], ["F", "6l", 0.2141, 0.4282, 0]], "relaxed_in": "r²SCAN", "starting_structure": "a measured one from the Crystallography Open Database"}, "values": {"static_permittivity": 6.63, "electronic_permittivity": 2.01, "ionic_permittivity": 4.62, "refractive_index": 1.42, "principal_refractive_indices": [1.415, 1.415, 1.424], "birefringence": 0.009, "reflectance_below_the_gap": 0.03, "electronic_polarisability_Å3_per_formula_unit": 4.29, "static_permittivity_tensor": [[6.54, 0, 0], [0, 6.54, 0], [0, 0, 6.79]], "electronic_permittivity_tensor": [[2.0, 0, 0], [0, 2.0, 0], [0, 0, 2.03]], "born_charges_e": [{"site": "Sc", "mean": 3.81, "tensor": [[3.23, 0, 0], [0, 4.31, 0], [0, 0, 3.89]]}, {"site": "F1", "mean": -1.29, "tensor": [[-0.56, 0, 0], [0, -0.72, 0], [0, 0, -2.58]]}, {"site": "F2", "mean": -1.26, "tensor": [[-2.48, 0, 0], [0, -0.65, 0], [0, 0, -0.66]]}], "infrared_active_frequencies_cm-1": [118, 164, 188, 201, 433, 459, 467], "permittivity_that_each_adds": [0.01, 0.06, 1.65, 1.0, 0.77, 0.54, 0.59], "other_optical_frequencies_cm-1": [65, 81, 142, 162, 168, 176, 179, 189, 246, 290, 451, 452, 455, 464, 585], "highest_polar_longitudinal_frequency_cm-1": 664}, "measured": ["Measured on ScF3 (Pm-3m): highest zone-centre phonon 520 cm⁻¹ (powder, infrared absorption band).", "Measured on ScF3 (Pm-3m): refractive index 1.401 (at 589 nm, only one index listed).", "Measured on ScF3 (Pm-3m): refractive index 1.4 (single crystal, refractometry at 589 nm)."], "ground_state": {"method": "r²SCAN", "program": "dft", "energy_above_hull_meV_per_atom": 9, "magnetic_order": "none"}, "notes_on_the_results": {"notes": ["Of the 4.62 that the ions add to the mean permittivity, 1.65 comes from the vibration at 188 cm⁻¹ (kinetic energy 64% F and 36% Sc), 1.00 from that at 201 cm⁻¹ (63% F and 37% Sc) and 0.77 from that at 433 cm⁻¹ (64% Sc and 36% F). The polar vibrations' mean frequency, weighted by what each adds and taken over inverse squares, is 237 cm⁻¹.", "The lowest optical vibration's kinetic energy is 55% F and 45% Sc, and the highest one's 100% F.", "The structure's symmetry forbids piezoelectricity.", "The remaining notes are on the crystal's structure and ground state.", "The crystal lies 9 meV per atom above another structure of this formula, a measured one (COD 4127282) in space group Pm-3m."]}, "run_times": {"this_property": ["r²SCAN DFPT Γ-point phonons, permittivity and Born charges with their ground state (12 atoms, 54 k-points, further k-points of its own for the field's response): 20 s on 16 vCPUs (AMD EPYC)."]}}